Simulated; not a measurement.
{"formula": "CaLa6Rh4", "space_group": "P1", "property": "Bader charges", "method": {"name": "r²SCAN, with Bader's analysis of the density", "program": "our DFT code", "known_error": "In our tests on over 100 crystals, our DFT code's and VASP's mean charges of an element differed by 0.01 e in the median, and by about 0.3 e at most, in perchlorates, where our DFT code's match a calculation with all the electrons."}, "notes": ["Sites are numbered by element in the order of the structure's list, and are given only where an element's atoms differ by 0.05 e or more.", "A Bader charge is not an oxidation state: in a salt it's usually smaller, and in an alloy it also counts how the atoms share the space.", "Our own script averages the atoms' charges, and gives any maximum of the density on a bond between two like atoms of a non-metal or metalloid to those atoms.", "Electrons between the atoms, as in an electride, count as an atom's unless the density has a maximum there."], "values": {"mean_charges_e": {"Ca": 1.23, "La": 0.98, "Rh": -1.78}, "charges_of_unlike_sites_e": {"La1": 1.21, "La2": 0.95, "La3": 0.83, "La4": 0.76, "La5": 1.16, "La6": 1.0, "Rh1": -1.89, "Rh2": -1.69, "Rh3": -1.76, "Rh4": -1.8}, "mean_basin_volumes_Å3": {"Ca": 16.3, "La": 28.2, "Rh": 31.5}}, "structure": {"cell": {"a": 6.288, "b": 6.33, "c": 9.049, "alpha": 105, "beta": 100.84, "gamma": 109.96}, "sites": [["Ca", "1a", 0, 0, 0], ["La", "1a", 0.1214, 0.5364, 0.6409], ["La", "1a", 0.4297, 0.2593, 0.4036], ["La", "1a", 0.4628, 0.2201, 0.8199], ["La", "1a", 0.4748, 0.7579, 0.0964], ["La", "1a", 0.7407, 0.9234, 0.5808], ["La", "1a", 0.9287, 0.5192, 0.2173], ["Rh", "1a", 0.0035, 0.4758, 0.9271], ["Rh", "1a", 0.2, 0.9031, 0.5066], ["Rh", "1a", 0.6628, 0.5865, 0.723], ["Rh", "1a", 0.8732, 0.067, 0.3216]], "relaxed_in": "r²SCAN", "starting_structure": "a calculated one from the Alexandria database"}, "ground_state": {"method": "r²SCAN", "program": "our DFT code", "energy_above_hull_meV_per_atom": 57, "magnetic_order": "none"}, "run_times": {"this_property": ["Our DFT code, r²SCAN single point with Bader charges (11 atoms, 320 k-points): 41 s on 16 vCPUs (AMD EPYC)."]}}